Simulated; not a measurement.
{"formula": "La3Rh2Zn2Si4", "space_group": "Immm", "property": "electric field gradients and quadrupole couplings", "method": {"name": "r²SCAN", "program": "dft", "known_error": "In our tests on 74 crystals, none a known magnet or with a U, 83 quadrupole couplings lay typically 10% from the measured ones, but small ones can be far off, and in four salts with nearly degenerate d orbitals Fe's Mössbauer splittings were mostly 1.6 to 3 times too large."}, "notes": ["The gradients are for atoms at rest. Vzz is the tensor's principal value of largest size. A coupling is the size of eQVzz/h, for the isotope's tabulated quadrupole moment Q (Stone, IAEA, INDC(NDS)-0833, 2021). A site's number counts its element's sites in the structure's order.", "The gradients are those of the magnetic state, whose order, uneven filling of the orbitals or slight distortion can give a site a gradient or an asymmetry that the structure's symmetry forbids. Where it makes a site's atoms differ, the largest is given. An NQR line leaves out the hyperfine field of that order, which would split it."], "caution": "Some of these results are doubtful; see the notes after them.", "values": {"sites": {"La1": {"Vzz_1e21_V_per_m2": -1.48, "asymmetry": 0.99, "isotope": "139La", "quadrupole_coupling_size_MHz": 7.36, "highest_NQR_line_MHz": 1.41}, "La2": {"Vzz_1e21_V_per_m2": -4.39, "asymmetry": 0.25, "Vzz_axis": "along c", "isotope": "139La", "quadrupole_coupling_size_MHz": 21.8, "highest_NQR_line_MHz": 4.65}, "Rh": {"Vzz_1e21_V_per_m2": -5.55, "asymmetry": 0.01}, "Zn": {"Vzz_1e21_V_per_m2": 3.54, "asymmetry": 0.01, "isotope": "67Zn", "quadrupole_coupling_size_MHz": 10.4, "highest_NQR_line_MHz": 3.13}, "Si1": {"Vzz_1e21_V_per_m2": 2.46, "asymmetry": 0.48}, "Si2": {"Vzz_1e21_V_per_m2": 0.48, "asymmetry": 0.57}}}, "structure": {"cell": {"a": 4.154, "b": 4.255, "c": 24.821}, "sites": [["La", "2a", 0, 0, 0], ["La", "4j", 0.5, 0, 0.1484], ["Rh", "4i", 0, 0, 0.2497], ["Zn", "4j", 0.5, 0, 0.4023], ["Si", "4i", 0, 0, 0.4518], ["Si", "4j", 0.5, 0, 0.2999]], "relaxed_in": "r²SCAN", "starting_structure": "a calculated one from the Open Quantum Materials Database"}, "ground_state": {"method": "r²SCAN", "program": "dft", "energy_above_hull_meV_per_atom": 22, "magnetic_order": "ferromagnetic", "kind_of_order_is_decided_in_this_method": false}, "notes_on_the_results": {"notes": ["At Rh, Zn, Si1 and Si2, a coarser mesh of k-points may change the gradient by up to a quarter, or by 0.04 × 10²¹ V/m² where it is small.", "Where the asymmetry is near 1, Vzz's sign and axis say little.", "The remaining notes are on the crystal's structure and ground state.", "DFT often gives a metal weak moments that the real one lacks, so this one's may not be real."]}, "run_times": {"this_property": ["r²SCAN single point with electric field gradients, 2 runs (11 atoms, spin-polarised): 40 s (400 k-points) and 47 s (880 k-points) on 16 vCPUs (AMD EPYC)."]}}